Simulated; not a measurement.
{"property": "adsorption energy", "adsorbate": "AlF3", "adsorbate_name": "aluminium trifluoride", "adsorbate_formula": "AlF3", "surface": "α-cristobalite SiO₂(101) with 4.9 single silanols per nm²", "series": ["Adsorption of compounds of Al on α-cristobalite SiO₂(101) with 4.9 single silanols per nm², changing the ligands", "Adsorption of the compounds MF3 on α-cristobalite SiO₂(101) with 4.9 single silanols per nm², changing the central atom M", "Adsorption of AlF3 on the metals, nitrides and oxides that meet in selective deposition, changing the surface"], "definition": "The energy of the slab with one adsorbate, less those of the relaxed clean slab and the free adsorbate, so that a negative one means binding. It has no zero-point, thermal or spin–orbit term.", "method": "Plane-wave PAW DFT, with a dipole correction and Gaussian smearing of 0.01 eV, extrapolated to none. r²SCAN+rVV10 relaxed the slabs at a cutoff of 570 eV with the Γ point. rev-vdW-DF2, RPBE-D3, HSE06-D3 and ωB97M-V are self-consistent single points on those structures, at 510 eV (570 for ωB97M-V). D3 is the dftd3 library's, with zero damping for RPBE and Becke–Johnson damping for HSE06. The free adsorbate is in a box, at Γ. The DFT code's cutoffs are the middle of a smooth edge, and its single points have its search for lower electronic states. The slab's runs have no spin, and that with the adsorbate was tested for a magnetic state.", "slab": "The slab was cut from the bulk crystal, with two sheets of tetrahedra. Its lowest layers are held at the bulk's places, and their cut bonds are capped with H. Its top was annealed with the learned potential PET-MAD-S 1.6, and r²SCAN+rVV10 then chose among several forms. Its cell has 64 O, 32 Si and 16 H, and one adsorbate on one side, which is 0.61 per nm².", "search": "The learned potential PET-MAD with D3 and another learned potential proposed poses from 208 starts and 48 further moves. DFT took a few steps in 10 trials, and went on to relax 4. The search was for the whole molecule, and didn't look for its reactions, whose products may lie much lower. Starts were put in contact, so a barrier may lie between the gas and a structure here.", "known_errors": "Against 14 measured energies of small molecules on hydroxylated silica, r²SCAN+rVV10 failed our check. It missed them by 0.51 eV on average (95% of their mean), mostly binding too strongly, and changes between like cases by 0.30 eV (326%). The other methods' errors in the energies were 83% in rev-vdW-DF2, 78% in RPBE-D3, 101% in HSE06-D3 and 93% in ωB97M-V. All but one of those cases set a powder against the best site of a small patch of glass, which has deep hollows and strained Si. They leave out additions across a Si–O bond, by a rule made after the first results. On quartz, the one crystal, r²SCAN+rVV10's error was 5%. None of those adsorbates had Al or F. In 76 adsorptions of molecules on silicon and, less often, its oxide and nitride, mostly weak ones, the mean differences from our values corrected to CCSD(T) were 8% (0.05 eV) for r²SCAN+rVV10, 10% for rev-vdW-DF2, 12% for ωB97M-V, 15% for RPBE-D3 and 17% for HSE06-D3. In 70 random cases, two searches that were at least as thorough as this one differed by over 0.05 eV in five (by up to 1.2 eV, or about 50%), and in a sixth only one of them found a minimum with the molecule whole. So a lower structure is missed in a few per cent or more. In 25 cases, 1.3 to 2 times the area moved the energy by 0.02 eV on average (1%), and 0.19 at most. In 27 cases on nine crystalline faces, a slab half as thick again moved it by 0.01 eV on average (1%) and 0.08 at most, but on rutile TiO₂(110) the thickness moved it by up to 0.3 eV (12%).", "notes": ["The energies count from a single molecule, but its vapour can be largely dimers or larger clusters, from which it would bind less strongly."], "adsorption_energy_eV": {"r²SCAN+rVV10": -1.97, "rev-vdW-DF2": -1.73, "RPBE-D3": -1.54, "HSE06-D3": -1.92, "ωB97M-V": -1.87}, "agreement": "The 5 functionals agree on the sign. They span 0.43 eV, or 22% of r²SCAN+rVV10's value.", "log10_of_the_desorption_rate_per_s": {"about": "Only an estimate, which takes the binding energy for the barrier. Its prefactor of 1e16 per second is assumed, and could be off by two or three powers of ten. Each 0.1 eV of error in the energy is about another, and r²SCAN+rVV10 mostly binds too strongly, so the true rate is probably higher, and may lie outside the range. A reaction may come first.", "150 °C": {"r²SCAN+rVV10": -7, "range_over_the_functionals": [-7, -2]}, "300 °C": {"r²SCAN+rVV10": -1, "range_over_the_functionals": [-1, 2]}}, "in_r²SCAN+rVV10": {"geometry": {"about": "A bond here is a distance within 0.4 Å of the sum of two covalent radii, or 0.3 Å with H.", "binding": "Its Al is bonded to 1 O of the surface. It accepts 2 hydrogen bonds.", "bonds_to_the_surface": {"adsorbate Al (which had bonds to 3 F) to surface O (which had bonds to 1 H and 1 Si)": {"ang": [1.88], "bond_index_ICOBI": [0.4]}}, "hydrogen_bonds_ang": [{"surface O–H···F": 1.75}, {"surface O–H···F": 1.83}], "height_of_its_lowest_F_over_the_outermost_O_ang": 1.09, "its_most_changed_bonds_free_and_adsorbed_ang": {"Al–F": [[1.627, 1.671], [1.627, 1.667], [1.627, 1.64]]}, "angles_free_and_adsorbed_deg": {"at its bonded Al": [[119.9, 120.0, 120.1], [113.0, 115.6, 116.6]]}, "largest_move_in_the_slab_but_for_H_ang": {"O": 0.25}, "shortest_distance_to_its_periodic_images_ang": 10.31}, "parts_of_the_energy_eV": {"straining_the_slab": 0.34, "straining_the_adsorbate": 0.44, "joining_the_two_in_those_shapes": -2.75}, "rVV10's_term_within_the_whole_eV": -0.15, "bader_charges_e": {"net_on_the_adsorbate's_atoms": -0.01, "at_its_closest_bonds_before_and_after": {"adsorbate Al (which had bonds to 3 F)": [2.6, 2.61], "surface O (which had bonds to 1 H and 1 Si)": [-1.45, -1.52]}}, "dipole_of_the_free_adsorbate_debye": 0.01, "shift_of_the_vacuum_level_on_adsorption_eV": 0.51, "vibrations": {"about": "Harmonic and unscaled. The slab is fixed but for atoms bonded to the adsorbate (unless 6.5 or more times as heavy as their partner), so some modes are partly the slab's. The zero-point change is with all of it fixed. The adsorbed list has only modes with over 12% of their kinetic energy on the adsorbate, so it may lack the Al–O stretching against the surface, in which mostly the slab's lighter atom moves. Modes against the surface are rough, and those under 100 cm⁻¹ aren't listed.", "free_per_cm": [965, 963, 696, 287, 245, 244], "adsorbed_per_cm": [902, 833, 676, 381, 323, 277, 246, 171, 154, 120], "change_of_zero_point_energy_on_adsorption_eV": 0.04}, "other_relaxed_structures": [{"binding": "Its Al is bonded to 1 O of the surface. It accepts 2 hydrogen bonds.", "closest_bonds": ["adsorbate Al (which had bonds to 3 F) to surface O (which had bonds to 1 H and 1 Si), 1.87 Å"], "energy_from_the_same_zero_eV": -1.94}, {"binding": "It has become AlF3HO (with OH from the slab, bonded to the surface's Si). Within the slab 1 Si–O bond opened.", "energy_from_the_same_zero_eV": -1.33}], "structure": {"about": "In Å, from the slab's nearest atom, with z along the outward normal.", "cell_ang": [[12.857, 0.0, 0.0], [-2.052, 12.692, 0.0], [0.0, 0.0, 25.0]], "adsorbate": ["Al 2.31 1.05 1.13", "F 1.20 -0.19 1.26", "F 1.61 2.51 0.70", "F 3.45 1.10 2.30"], "nearest_atoms_of_the_slab": ["H 0.00 0.00 0.00", "H 0.12 3.37 0.09", "O 3.21 0.54 -0.44", "H 3.33 -0.43 -0.52", "O -0.39 0.43 -0.78", "O -0.58 3.90 -0.33", "O 2.12 2.18 -2.21", "Si 3.45 1.35 -1.91", "Si -0.28 4.56 -1.77", "Si -0.45 -0.28 -2.22", "O 0.44 -1.63 -2.28"]}}, "orbital_levels_from_the_vacuum_eV": {"about": "A thin slab's edges differ from a thick crystal's, and may be those of either face. An empty level within 1.2 eV of the vacuum is left out.", "r²SCAN+rVV10": {"clean_slab_over_the_whole_zone": {"highest_filled": -8.31, "lowest_empty": -1.59}, "free_adsorbate": {"highest_filled": -10.15, "lowest_empty": -1.97}, "with_the_adsorbate_on_the_mesh": {"highest_filled": -8.66, "lowest_empty": -2.07, "shares_of_those_on_the_adsorbate": [0.01, 0.05]}}, "HSE06": {"clean_slab_over_the_whole_zone": {"highest_filled": -9.17, "lowest_empty": -1.4}, "free_adsorbate": {"highest_filled": -11.37, "lowest_empty": -2.04}, "with_the_adsorbate_on_the_mesh": {"highest_filled": -9.58, "lowest_empty": -1.86, "shares_of_those_on_the_adsorbate": [0.01, 0.07]}}}, "runs_below": "They are those on the slab with its adsorbate, and any that ran out of memory. The references' had like inputs, and are left out with their warnings. The first steps were stopped after six on purpose, which the DFT code can call a failure.", "run_times": ["relaxations with a learned potential, and not DFT (116 atoms): 29 s on one shared H100.", "search for poses with the learned potential PET-MAD-S 1.6.0 and D3 (116 atoms): 827 s on 16 vCPUs (Intel Xeon).", "r²SCAN+rVV10 first steps from several poses in the DFT code, 3 runs (116 atoms): 138 to 255 s each on 8 vCPUs (AMD EPYC).", "r²SCAN+rVV10 relaxation, 3 runs (116 atoms): 97 to 140 s each on 8 vCPUs (AMD EPYC).", "r²SCAN+rVV10 forces at displaced structures, for vibrations, in the DFT code (116 atoms): 1,137 s on 8 vCPUs (AMD EPYC).", "r²SCAN+rVV10 single point, 3 runs (116 atoms): 127 to 216 s each on 8 vCPUs (AMD EPYC).", "rev-vdW-DF2 and RPBE single points (116 atoms): 45 s on 8 vCPUs (AMD EPYC).", "HSE06 single point (116 atoms): 13 s on one H200.", "ωB97M-V single point (116 atoms): 18 s on one H200."]}